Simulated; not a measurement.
{"formula": "YInF6", "space_group": "Fm-3m", "property": "point defect", "of": {"defect": "Sn on In's site"}, "method": {"name": "r²SCAN supercell at one k-point, searched from several starting structures in PBEsol, relaxed in VASP, given its energies by single points in our DFT code, corrected for its size, and set against HSE06's band edges", "program": "VASP 6.6.1 for the supercells' structures, with our DFT code for their energies, our DFT code for the band edges and the permittivity, and pydefect 0.10.1 for the correction", "known_error": "Twenty donors' levels were 0.15 eV from measured ones on average, but the seven deeper than 0.1 eV were 0.4 off and the worst 1.4; formation energies were 0.5 eV off for Schottky and Frenkel pairs, nearly all in halides, and a like calculation of neutral oxygen vacancies was 0.8 eV off. All those tests but the oxygen vacancies' had VASP's energies for the supercells, and not our DFT code's. The cells weren't relaxed again in our DFT code, which would usually change the energies only slightly. A capture's relaxation and emission peak are more sensitive to that."}, "notes": ["Charges from +1 to −1 were calculated, in a supercell of 48 atoms whose images lie 10.4 Å apart. There, at one mean-value k-point, away from Γ, VASP relaxed ten defect structures with PBEsol, and then, with r²SCAN, the best at each charge that the defect held. A relaxation stops, often at its first step in the second functional, once it is predicted to gain under 4 meV more in the first or 8 meV in the second, and that gain is counted. One that runs out of steps may have up to 50 meV left. The size correction (after Kumagai and Oba) uses a static permittivity of 5.5.", "The remaining notes are on the crystal's structure and ground state.", "The gap of a halide in r²SCAN is typically 25 to 35% too narrow, by our tests."], "caution": "Some of these results are doubtful; see the notes after them.", "structure": {"cell": {"a": 8.488}, "sites": [["Y", "4a", 0, 0, 0], ["In", "4b", 0.5, 0.5, 0.5], ["F", "24e", 0.2558, 0, 0]], "relaxed_in": "r²SCAN", "starting_structure": "a calculated one from the Alexandria database"}, "values": {"host_band_gap_eV": 8.29, "stable_charges": [1, -1], "transition_levels": [{"charges": "+1/-1", "above_valence_band_eV": 6.26, "below_conduction_band_eV": 2.03}], "formation_energy_with_fermi_level_at_valence_band_top_eV": {"+1": -5.1, "0": 1.36, "-1": 7.42}, "formation_energy_with_fermi_level_in_mid_gap_eV": -0.96, "growth_for_these_energies": {"favours_the_defect": "most", "chemical_potentials_from_elements_at_0_K_eV": {"Sn": -0.89, "In": -1.6}, "in_equilibrium_with": ["the phases into which the crystal would decompose, in its place", "solid InF₃ from the Materials Project", "solid YF₃ from the Materials Project", "solid Sn₃F₈ from the Materials Project", "solid YSnF₇ from the Materials Project"]}, "capture_of_a_carrier": {"charge_before": -1, "captures": "hole", "zero_phonon_line_eV": 6.06, "relaxation_energy_eV": null, "mean_phonon_energy_meV": null, "huang_rhys_factor": null, "classical_barrier_to_nonradiative_capture_eV": null, "emission_peak_if_radiative_eV": null, "emission_width_at_300_K_eV": null}}, "ground_state": {"method": "r²SCAN", "program": "our DFT code", "energy_above_hull_meV_per_atom": 53, "magnetic_order": "none"}, "notes_on_the_results": {"notes": ["Aligned by the mean electrostatic potential, HSE06's valence-band top lies 1.10 eV below r²SCAN's, and its conduction-band bottom 0.31 eV above r²SCAN's, whose gap is 6.89 eV with the supercell's settings. Unless it is said below, a deep level stays put while those edges move, so its depth changes by that edge's shift.", "The formation energies and levels are from single points in our DFT code with r²SCAN, at the same k-point, on the structures that VASP relaxed: the perfect cell's and the defect's at charges of +1, 0 and −1. The elements' energies are our DFT code's too, as the chemical potentials are. The structures, the spins, the orbitals that decide which states count and the relaxation that follows a capture are VASP's. So are r²SCAN's own gap and band edges above, and the energy by which the perfect crystal traps a carrier, which therefore compares only roughly with the energies here.", "The level (+1/−1) takes more than one electron at once (negative U), and there the charge 0 lies 0.20 eV higher.", "At a charge of +1, it has 6 F at 1.98 Å, where In had 6 F at 2.07 Å. At a charge of −1, it has 6 F at 2.24 to 2.45 Å, where In had 6 F at 2.07 Å, and 2 F atoms have moved 0.8 to 1.0 Å off their sites.", "These energies put the crystal 53 meV per atom above its competing phases of other formulas, so it is taken as level with them, which narrows the chemical potentials' range or fixes them.", "At a charge of −1 the defect can capture a hole from the valence-band top, which frees 6.06 eV. The energy that the atoms then give to phonons is too sensitive to the small forces that were left on the initial structure, so it isn't given, and nor is what follows from it. Any error in HSE06's gap passes into these energies. This capture is at the level (0/−1), 6.06 eV above the valence-band top and 2.23 eV below the conduction-band bottom. That isn't among the levels above, since the state at a charge of 0 misses being stable by 0.20 eV where it comes nearest. In that state, with one unpaired electron and 50% of the atoms' spin on one Sn, it has 6 F at 2.14 Å, where In had 6 F at 2.07 Å. The hole is taken from its band's edge, though by this method it first traps itself in this crystal, by 1.83 eV, which would lower the zero-phonon line by as much.", "At a charge of −1 at least one starting structure didn't settle, or rearranged the whole cell, and is left out.", "F₂ is taken as no richer than at 1000 K and 1 bar, and all else is at 0 K. With the Fermi level less than 5.10 eV above the valence-band top, or less than 0.87 eV below the conduction-band bottom, its energy is below zero, so it would form until it had pushed the Fermi level back. No growth is in equilibrium with so unstable a crystal. Its own atoms' chemical potentials are on average 0.05 eV higher than those that are used, and one element's may be many times that, which would shift the formation energies, but not the levels.", "Only the nearest neighbours are listed, so longer bonds may be left out. HSE06 often makes so wide a gap too narrow, by a few tenths of an eV or, in the widest, by over 2 eV, so levels may lie further from one edge or both than is given, and one just inside the true gap may be missed. The edges' error also passes into the formation energies of charged states, and of those with a shallow or localised carrier."]}, "run_times": {"this_property": ["Our DFT code, r²SCAN single point (8 atoms, 4×4×4 k-mesh): 7 s on 4 vCPUs (Intel Xeon).", "Our DFT code, HSE06 single point (8 atoms, 3×3×3 k-mesh): 4 s on 16 vCPUs (AMD EPYC).", "Our DFT code, r²SCAN single point with band energies (8 atoms, 5×5×5 k-mesh, bands at 4 k-points): 8 s on 4 vCPUs (Intel Xeon).", "Our DFT code, r²SCAN DFPT Γ-point phonons, permittivity and Born charges with their ground state (8 atoms, 4×4×4 k-mesh, further k-points of its own for the field's response): 26 s on 4 vCPUs (AMD EPYC).", "pydefect, finite-size charge corrections, 10 runs: 2 to 5 s each on 4 vCPUs (Intel Xeon), summing to 37 s.", "Our DFT code, r²SCAN single point, 4 runs (48 atoms, 1 k-point): from 19 s (charged cell) to 36 s (spin-polarised) on 4 vCPUs (Intel Xeon), summing to 1.7 min.", "Its runs, timed or not, include those on the perfect crystal, and any on an element, but not those behind its hull of competing phases."]}}